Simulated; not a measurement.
{"material": "amorphous SiO₂/largely crystalline HfO₂ with an oxide layer of 75% Tm and 25% Po", "family": "dipole layers between amorphous silica and largely crystalline hafnia", "design": {"dopant": "Po", "codopant": "Tm", "share": 75}, "added_cations_1e14_per_cm2": {"Po": 1.81, "Tm": 5.44}, "method": "Learned potentials made this structure. NEP89 quenched the two films, and PET-MAD relaxed them, and then, with every mass set to 25 u, melted the middle of the stack at 5000 K, held it at 3200 K for 4.5 ps, cooled it to 1400 K in 9 ps and then to 100 K, and relaxed it. r²SCAN in our DFT code at 500 eV (PAW, Γ point, dipole correction) then relaxed it for up to 12 steps, towards 0.12 eV/Å. Atoms tagged 0 stayed where the potentials put them, and those tagged 2 moved as one body. The undoped stacks' and crystalline oxides' values were calculated beforehand in our DFT code, with the same PAW files. A threshold shift is the vacuum step of a blank, which is the same stack with a layer of HfO₂, less this stack's. The learned potential is poor for open 4f shells, so it melted Lu in place of Tm, and only the DFT relaxation tells the two apart. There Tm is trivalent, with its 4f electrons held in the core, so their levels are left out of the gap.", "check_against_measurements": "This method missed its check: for six elements, differences between mean shifts were 0.32 V off, where 0.25 was allowed and predicting no change gives 0.44. That supports a large change's direction, and not its size. The other quantities are unchecked. No measured shift was compared for Po. No measured shift was compared for Tm.", "limits": "There is no silicon channel, gate metal or fixed charge, and the layer was put at the interface by hand. The potentials have no explicit long-range electrostatics. PET-MAD's energies favour large dipoles more than r²SCAN's do, so it probably exaggerates differences between layers. The slab's free faces can set its gap. The melt's height is fixed by an assumed volume for each oxide, which the added thickness mostly repeats.", "note": "This is one small glass. Its step scatters from glass to glass by 0.6 to 1.2 V, depending on the layer, so only the mean of many is a prediction. A state's shares are as our DFT code divides it among the atoms, and another division would give other shares.", "caution": "Some of these results are doubtful; see the notes after them.", "zero_of_the_shifts": "The blank only adds HfO₂ to HfO₂, which should shift nothing, yet its vacuum step lies 0.26 ± 0.05 V from that of the stack with no layer, for an unknown cause. So the zero of these shifts is unsure by about that much, and those from the blank were mostly more negative than the measured ones.", "threshold_shift_of_all_cells_V": {"mean": -0.529, "standard_error": 0.073, "cells": 125, "mean_from_the_stack_with_no_layer": -0.262}, "r2SCAN": {"vacuum_step_hafnia_less_silica_eV": -0.843, "slab_gap_eV": 3.844, "highest_filled_state_shares": {"O": 0.95, "Si": 0.0, "Hf": 0.04, "Tm": 0.0, "Po": 0.0}, "lowest_empty_state_shares": {"O": 0.49, "Si": 0.02, "Hf": 0.04, "Tm": 0.04, "Po": 0.41}, "threshold_shift_V": 0.109, "largest_force_left_eV_per_angstrom": 0.716, "dopants": {"Po": {"effective_coordination_number": 3.96, "oxygen_bond_angstrom": 2.086, "share_of_its_oxygens_on_Si": 0.25, "share_of_its_oxygens_on_Hf": 0.62}, "Tm": {"effective_coordination_number": 5.65, "oxygen_bond_angstrom": 2.225, "share_of_its_oxygens_on_Si": 0.33, "share_of_its_oxygens_on_Hf": 0.87}}, "Si_O_Si_bridges": 41, "oxygens_on_one_Si": 15, "O_O_bonds": 0}, "structure_from_the_learned_potentials": {"cell_angstrom": [10.5, 10.5, 29.0], "elements": "O O Si O O O O O O O Si O O O Si Si O O Si Si O O Si Si O O Si O Si Si O Si Si Si Si Si O Si Si O Si O Si O O O O O Si O O O O O O Si O O O O O O O Si O O Si O O O O O O Hf Hf Hf O O O Hf O O O O O Hf O O O Hf Hf Hf O O O Hf O O O O O Hf O O O O O O O Hf O O O O Hf O Hf O O Hf Hf O O O Hf O O O O O Hf O Hf Hf Hf Hf O Hf O O O Hf O Hf O Tm Tm O O O Tm Po Tm O O O Tm O O O Tm O O O Po", "tags": "101000101101001011110110100000111000111111111010111100001000001000010111221122212111221111121222212112122121221211111212211122222221111211122221111111111111111111111", "positions_angstrom": [[8.381, 8.78, 9.878], [10.096, 2.97, 5.957], [1.129, 9.634, 11.142], [10.276, 7.886, 8.08], [8.275, 9.634, 7.436], [0.673, 5.413, 7.198], [8.249, 4.516, 10.347], [6.567, 9.819, 5.291], [1.175, 6.254, 9.649], [0.958, 0.394, 12.086], [7.968, 6.648, 6.306], [9.66, 10.013, 17.745], [10.433, 0.871, 7.501], [6.603, 4.826, 8.298], [6.318, 7.202, 11.962], [10.237, 1.318, 5.946], [6.366, 1.266, 11.256], [1.597, 9.028, 16.604], [7.963, 1.294, 11.466], [2.29, 5.526, 10.61], [8.426, 7.992, 5.45], [3.899, 2.162, 11.11], [5.418, 2.573, 11.595], [3.906, 7.888, 7.856], [4.043, 9.931, 15.643], [9.047, 0.356, 5.322], [1.273, 0.52, 8.332], [5.052, 3.951, 6.476], [8.095, 9.594, 5.824], [8.754, 8.41, 8.388], [5.769, 3.824, 10.622], [3.836, 8.114, 10.812], [3.213, 2.63, 9.682], [2.573, 0.771, 5.792], [4.541, 2.48, 6.927], [5.128, 10.182, 5.957], [2.554, 8.89, 11.406], [0.145, 8.765, 17.275], [8.811, 8.834, 11.42], [4.658, 4.73, 17.857], [6.725, 4.906, 9.921], [5.206, 8.386, 11.659], [5.135, 3.327, 16.997], [2.765, 4.172, 9.874], [3.564, 6.516, 10.785], [2.347, 10.496, 7.228], [10.491, 3.492, 10.978], [4.578, 6.407, 7.707], [9.305, 3.344, 9.901], [1.767, 5.332, 12.156], [6.458, 6.352, 10.583], [8.651, 1.858, 10.106], [7.896, 7.128, 7.875], [5.435, 1.147, 6.639], [3.135, 2.264, 6.131], [9.962, 4.317, 6.919], [8.514, 10.339, 11.948], [4.354, 2.448, 8.533], [2.32, 7.533, 7.617], [6.473, 6.124, 5.948], [8.878, 5.3, 6.195], [1.109, 0.936, 5.111], [4.097, 8.582, 9.292], [0.96, 6.769, 8.092], [9.624, 3.639, 8.366], [4.681, 8.892, 6.842], [5.628, 5.337, 7.099], [1.921, 1.792, 9.148], [3.78, 10.468, 5.033], [10.4, 8.558, 11.529], [4.419, 2.097, 17.99], [0.978, 9.955, 9.53], [5.704, 5.693, 21.957], [6.959, 2.191, 23.538], [10.478, 2.684, 16.448], [5.615, 2.185, 19.75], [8.427, 5.695, 22.143], [5.705, 2.191, 21.956], [5.667, 0.442, 23.913], [5.562, 5.463, 19.824], [5.665, 7.448, 23.912], [9.749, 0.485, 20.34], [6.654, 2.877, 17.786], [1.582, 4.306, 19.505], [0.412, 3.943, 23.904], [9.543, 7.443, 22.431], [1.533, 2.288, 17.865], [6.91, 3.871, 20.056], [2.308, 6.395, 18.13], [2.566, 4.35, 17.788], [7.419, 2.999, 14.453], [6.961, 9.19, 23.538], [7.585, 6.478, 15.689], [3.179, 2.194, 22.152], [5.708, 9.188, 21.955], [9.542, 3.943, 22.43], [0.413, 0.442, 23.905], [9.635, 4.123, 20.195], [8.429, 9.192, 22.144], [3.57, 3.26, 16.107], [8.42, 2.172, 12.759], [4.291, 7.446, 22.442], [0.441, 8.181, 18.793], [8.109, 7.441, 23.961], [2.854, 3.943, 23.965], [3.34, 6.401, 15.46], [5.666, 3.945, 23.913], [9.372, 2.328, 18.181], [8.106, 3.943, 23.957], [1.704, 9.192, 23.538], [9.764, 5.634, 18.045], [0.412, 7.443, 23.905], [0.264, 6.132, 14.294], [0.48, 3.541, 13.681], [9.467, 5.789, 15.803], [7.091, 9.511, 16.394], [8.294, 4.174, 18.576], [0.455, 5.687, 21.948], [1.06, 4.471, 16.318], [1.705, 5.691, 23.537], [6.961, 5.693, 23.538], [4.891, 7.371, 20.216], [4.461, 0.521, 20.371], [8.48, 4.654, 13.975], [9.542, 0.444, 22.432], [3.177, 9.196, 22.152], [2.853, 0.444, 23.967], [3.178, 5.695, 22.151], [0.452, 2.191, 21.95], [8.108, 0.442, 23.96], [4.293, 0.444, 22.444], [9.487, 7.26, 20.425], [3.277, 7.855, 17.052], [9.342, 9.163, 19.723], [5.448, 9.369, 19.731], [4.294, 3.945, 22.441], [4.376, 3.9, 20.32], [0.425, 6.03, 19.584], [7.074, 5.914, 18.472], [0.454, 9.188, 21.95], [8.425, 2.192, 22.144], [1.706, 2.192, 23.536], [2.851, 7.443, 23.966], [7.283, 7.613, 17.3], [6.291, 1.321, 15.471], [10.477, 1.47, 13.523], [7.813, 0.938, 17.334], [5.972, 3.931, 15.655], [5.368, 7.469, 16.764], [6.717, 0.557, 19.169], [5.484, 5.945, 15.21], [5.858, 9.97, 14.842], [2.085, 5.013, 14.445], [9.588, 7.772, 16.531], [5.818, 6.446, 13.26], [1.174, 1.465, 15.342], [0.389, 2.37, 19.782], [8.767, 4.003, 16.419], [7.454, 8.648, 19.088], [5.78, 2.934, 13.126], [2.901, 1.146, 16.613], [7.828, 7.841, 12.248], [4.065, 9.18, 18.327], [8.967, 1.711, 15.321], [10.062, 4.99, 12.502]]}, "structure_after_r2SCAN": {"cell_angstrom": [10.5, 10.5, 29.0], "elements": "O O Si O O O O O O O Si O O O Si Si O O Si Si O O Si Si O O Si O Si Si O Si Si Si Si Si O Si Si O Si O Si O O O O O Si O O O O O O Si O O O O O O O Si O O Si O O O O O O Hf Hf Hf O O O Hf O O O O O Hf O O O Hf Hf Hf O O O Hf O O O O O Hf O O O O O O O Hf O O O O Hf O Hf O O Hf Hf O O O Hf O O O O O Hf O Hf Hf Hf Hf O Hf O O O Hf O Hf O Tm Tm O O O Tm Po Tm O O O Tm O O O Tm O O O Po", "tags": "101000101101001011110110100000111000111111111010111100001000001000010111221122212111221111121222212112122121221211111212211122222221111211122221111111111111111111111", "positions_angstrom": [[8.379, 8.826, 9.864], [10.096, 2.97, 5.957], [1.103, 9.679, 11.145], [10.276, 7.886, 8.08], [8.275, 9.634, 7.436], [0.673, 5.413, 7.198], [8.229, 4.489, 10.318], [6.567, 9.819, 5.291], [1.142, 6.275, 9.655], [0.952, 0.476, 12.025], [7.968, 6.648, 6.306], [9.579, 10.569, 17.259], [10.433, 0.871, 7.501], [6.603, 4.826, 8.298], [6.276, 7.256, 11.858], [10.237, 1.318, 5.946], [6.24, 1.267, 10.991], [1.409, 9.458, 16.153], [7.823, 1.357, 11.297], [2.319, 5.563, 10.556], [8.426, 7.992, 5.45], [3.756, 2.187, 11.026], [5.287, 2.532, 11.451], [3.906, 7.888, 7.856], [3.83, 10.878, 14.873], [9.047, 0.356, 5.322], [1.273, 0.52, 8.332], [5.052, 3.951, 6.476], [8.095, 9.594, 5.824], [8.754, 8.41, 8.388], [5.724, 3.893, 10.68], [3.808, 8.18, 10.77], [3.143, 2.68, 9.595], [2.573, 0.771, 5.792], [4.541, 2.48, 6.927], [5.128, 10.182, 5.957], [2.515, 8.901, 11.41], [-0.077, 9.245, 16.768], [8.757, 8.934, 11.417], [4.412, 5.335, 17.259], [6.713, 4.923, 9.916], [5.205, 8.479, 11.551], [4.804, 3.86, 16.391], [2.768, 4.245, 9.734], [3.573, 6.575, 10.686], [2.347, 10.496, 7.228], [10.392, 3.388, 11.052], [4.578, 6.407, 7.707], [9.28, 3.299, 9.888], [1.801, 5.308, 12.071], [6.499, 6.414, 10.479], [8.597, 1.821, 9.948], [7.896, 7.128, 7.875], [5.435, 1.147, 6.639], [3.135, 2.264, 6.131], [9.962, 4.317, 6.919], [8.437, 10.462, 11.891], [4.354, 2.448, 8.533], [2.32, 7.533, 7.617], [6.473, 6.124, 5.948], [8.878, 5.3, 6.195], [1.109, 0.936, 5.111], [4.046, 8.663, 9.253], [0.96, 6.769, 8.092], [9.624, 3.639, 8.366], [4.681, 8.892, 6.842], [5.628, 5.337, 7.099], [1.857, 1.853, 9.078], [3.78, 10.468, 5.033], [10.344, 8.648, 11.55], [3.892, 2.798, 17.457], [0.986, 9.962, 9.525], [5.017, 6.306, 21.354], [6.272, 2.804, 22.935], [10.264, 3.115, 16.006], [5.104, 2.836, 19.2], [7.74, 6.308, 21.54], [5.018, 2.804, 21.353], [4.98, 1.055, 23.31], [5.081, 6.122, 19.174], [4.978, 8.061, 23.309], [9.077, 1.102, 19.755], [6.224, 3.429, 17.372], [1.023, 4.747, 19.144], [-0.275, 4.556, 23.302], [8.856, 8.056, 21.828], [1.228, 2.672, 17.522], [6.331, 4.512, 19.562], [2.032, 6.715, 17.904], [2.352, 4.572, 17.671], [7.329, 3.444, 14.22], [6.274, 9.803, 22.935], [7.254, 6.99, 15.292], [2.492, 2.807, 21.549], [5.02, 9.801, 21.352], [8.855, 4.556, 21.827], [-0.274, 1.056, 23.302], [9.046, 4.682, 19.658], [7.742, 9.805, 21.541], [3.312, 4.022, 15.489], [8.165, 2.389, 12.496], [3.604, 8.059, 21.84], [0.197, 8.596, 18.276], [7.422, 8.054, 23.358], [2.167, 4.556, 23.362], [2.988, 7.019, 15.156], [4.979, 4.558, 23.31], [8.962, 2.89, 17.652], [7.419, 4.556, 23.354], [1.017, 9.805, 22.935], [9.328, 6.15, 17.505], [-0.275, 8.056, 23.302], [0.074, 6.473, 13.946], [0.205, 3.855, 13.682], [9.138, 6.3, 15.368], [6.783, 10.03, 15.703], [7.798, 4.743, 18.053], [-0.232, 6.3, 21.346], [0.803, 4.89, 16.145], [1.018, 6.304, 22.934], [6.274, 6.306, 22.935], [4.328, 8.034, 19.475], [3.827, 1.145, 19.776], [8.262, 5.084, 13.416], [8.855, 1.057, 21.829], [2.49, 9.809, 21.549], [2.166, 1.057, 23.364], [2.49, 6.308, 21.548], [-0.235, 2.804, 21.347], [7.421, 1.055, 23.357], [3.606, 1.057, 21.84], [8.982, 7.818, 19.822], [2.938, 8.148, 16.83], [9.133, 9.717, 19.192], [4.875, 10.065, 19.129], [3.606, 4.558, 21.838], [3.717, 4.538, 19.584], [-0.026, 6.506, 19.084], [6.725, 6.566, 18.048], [-0.233, 9.801, 21.347], [7.738, 2.805, 21.541], [1.019, 2.806, 22.934], [2.164, 8.056, 23.362], [6.97, 8.293, 16.782], [6.118, 1.974, 15.433], [10.317, 1.789, 13.164], [7.533, 1.29, 17.007], [5.778, 4.455, 15.155], [5.005, 8.063, 16.563], [6.096, 1.158, 18.659], [5.128, 6.447, 15.015], [5.637, 10.978, 14.199], [1.966, 5.257, 14.36], [9.347, 8.318, 15.992], [5.621, 6.426, 13.022], [0.873, 1.72, 15.064], [-0.136, 2.887, 19.245], [8.408, 4.476, 15.868], [7.271, 9.481, 18.405], [5.526, 2.627, 13.046], [2.523, 1.165, 16.396], [7.76, 7.93, 12.21], [3.528, 10.031, 17.644], [8.721, 2.101, 14.978], [10.001, 5.252, 12.288]]}, "notes_on_the_results": {"known_limit": "Where our DFT code holds a lanthanide's 4f shell in the core, it uses pslibrary's PAW files with an added f projector. That projector was set by agreement with VASP, so a repeat in VASP isn't wholly independent. "}, "run_times": ["melt and quench of 2 cells with the learned potential PET-MAD, 64 runs (165 atoms): 2,279 to 7,648 s each on 4 vCPUs (AMD EPYC, Intel Xeon).", "r²SCAN relaxation in our DFT code, 127 runs (165 atoms): 363 to 1,879 s each on 16 vCPUs (AMD EPYC, Intel Xeon).", "HSE06 single point in our DFT code, 4 runs (165 atoms): 775 to 1,304 s each on 16 vCPUs (AMD EPYC, Intel Xeon)."]}